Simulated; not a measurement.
{"formula": "BaYF5", "space_group": "C2/c", "property": "effective masses", "method": {"name": "r²SCAN without spin–orbit coupling or phonons, as the bare bands' conductivity masses, averaged over each edge's carriers at 300 K", "program": "The DFT code and BoltzTraP2 26.3.1", "known_error": "In our tests against HSE06 with spin–orbit coupling, r²SCAN's mean masses were 8% off for the electrons of 12 semiconductors and 13% off for the holes of nine, which were mostly too light."}, "notes": ["A carrier's mass is the harmonic mean over directions.", "The distance to the next band is the least at one k-point, among the states within 0.1 eV of the edge.", "Values are capped at 50 mₑ. A heavier mass is only rough, and the interpolation's noise can make it far too light.", "Coordinates of k are in the reciprocal axes of the conventional cell.", "The remaining notes are on the crystal's structure and ground state.", "The gap of a halide in r²SCAN is typically 25 to 35% too narrow, by our tests."], "values": {"electron_mass_mₑ": 0.64, "electron_masses_by_direction_mₑ": {"along b": 0.6, "along c": 0.62, "normal to the bc plane": 0.71}, "electron_density_of_states_mass_mₑ": 0.64, "effective_density_of_conduction_states_at_300_K_per_cm3": 1.3e+19, "conduction_bottom_at": "Γ", "distance_to_the_next_conduction_band_eV": 1.38, "hole_mass_mₑ": 1.3, "hole_masses_by_direction_mₑ": {"normal to the bc plane": 0.44, "along b": "over 50", "along c": "over 50"}, "hole_density_of_states_mass_mₑ": 14, "effective_density_of_valence_states_at_300_K_per_cm3": 1.3e+21, "valence_top_at": "zone-boundary point k = (1, 0, 0)", "distance_to_the_next_valence_band_eV": 0.06}, "structure": {"cell": {"a": 10.264, "b": 7.418, "c": 8.624, "beta": 114.79}, "sites": [["Ba", "4e", 0, 0.4591, 0.25], ["Y", "4a", 0, 0, 0], ["F", "4e", 0, 0.0741, 0.25], ["F", "8f", 0.0055, 0.2922, 0.9721], ["F", "8f", 0.2286, 0.0123, 0.6156]], "relaxed_in": "r²SCAN", "starting_structure": "a calculated one from the Materials Project"}, "ground_state": {"method": "r²SCAN", "program": "dft", "energy_above_hull_meV_per_atom": 144, "magnetic_order": "none"}, "notes_on_the_results": {"notes": ["Holes, whose edge lies at the zone-boundary point k = (1, 0, 0): 0.44 mₑ normal to the bc plane, 180 along b and 240 along c, with a harmonic mean of 1.32. Their density-of-states mass, with all bands and valleys, is 13.7 mₑ. At the edge's own wavevector, the next band lies 0.21 eV lower. Among the states within 0.1 eV of the edge, that vertical distance falls to about 0.06 eV.", "The remaining notes are on the crystal's structure and ground state.", "Another structure of this formula, one from the Materials Project in space group C2/c too but with its atoms arranged differently, lies 136 meV per atom below the crystal."]}, "run_times": {"this_property": ["r²SCAN single point with band energies, 5 runs (14 atoms, 36 k-points): from 3 s (bands at 57 k-points) to 33 s (bands at 298 k-points) on 16 vCPUs, summing to 71 s.", "r²SCAN single point with band energies (14 atoms, 36 k-points, bands at 1 k-point): 10 s on 4 vCPUs (Intel Xeon).", "BoltzTraP2, band interpolation and Boltzmann transport (14 atoms, 11 bands, 586 irreducible k-points): 6 s on 4 vCPUs (AMD EPYC).", "Together these used 20 vCPU-minutes."]}}